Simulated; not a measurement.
{"formula": "RbGdHgSe3", "space_group": "Cmcm", "property": "refractive index and optical absorption", "method": {"name": "r²SCAN+rVV10 by independent particles, moved to HSE06's gap, without excitons, local fields, phonons or spin–orbit coupling", "program": "dft", "known_error": "We have no test on magnets, and in our tests on 54 other crystals with direct gaps over 1.2 eV, it missed the refractive index measured below the gap by 3% on average."}, "notes": ["Spin–orbit coupling, which is left out, narrows the band gap by an estimated 0.10 eV, and may move the onsets by as much.", "The onsets share the error of HSE06's gap. In our tests on 150 semiconductors to which it gave 1 to 4 eV, HSE06 missed the measured gap by 0.3 eV on average, and was up to about 1 eV too narrow in ionic ones.", "The remaining notes are on the crystal's structure and ground state.", "The gap in r²SCAN+rVV10 is typically 20 to 30% too narrow, by our tests.", "r²SCAN+rVV10 can choose the wrong magnetic order, or give one to a crystal that really has none."], "caution": "Some of these results are doubtful; see the notes after them.", "values": {"refractive_index_at_long_wavelengths": 2.46, "electronic_permittivity": 6.05, "refractive_index_at_589_nm": 2.7, "refractive_index_at_589_nm_by_polarisation": {"along a": 2.73, "along b": 2.55, "along c": 2.81}, "birefringence_at_long_wavelengths": 0.193, "birefringence_at_589_nm": 0.261, "abbe_number": null, "onset_of_direct_absorption_at_1_per_μm_eV": 2.34, "onset_above_band_gap_eV": 0.1, "onset_of_direct_absorption_at_10_per_μm_eV": 3.19, "direct_absorption_at_589_nm_per_μm": 0, "efficiency_of_an_ideal_solar_cell_0.5_μm_thick_by_direct_absorption_percent": 15.4}, "structure": {"cell": {"a": 4.255, "b": 15.072, "c": 11.068}, "sites": [["Rb", "4c", 0, 0.254, 0.25], ["Gd", "4a", 0, 0, 0], ["Hg", "4c", 0, 0.5462, 0.25], ["Se", "4c", 0, 0.9326, 0.25], ["Se", "8f", 0, 0.3708, 0.5446]], "relaxed_in": "r²SCAN+rVV10", "starting_structure": "a calculated one, made by putting other elements into a structure from the Materials Project or the Crystallography Open Database and relaxing it with the learned potential PET-OMat"}, "ground_state": {"method": "r²SCAN+rVV10", "program": "dft", "energy_above_hull_meV_per_atom": 4, "magnetic_order": "antiferromagnetic"}, "notes_on_the_results": {"notes": ["Every transition is moved up by 0.50 eV, which makes the least direct gap 2.24 eV, as in HSE06. That is also its band gap.", "The transition across r²SCAN+rVV10's least direct gap is allowed: its Kane energy 2|p|²/m is 1.80 eV, as a mean over polarisations (5.4 along a, 0.00 along b and 0.00 along c). Another strong transition lies only 0.14 eV higher, and isn't counted.", "Some polarisation reaches 1 per μm at 2.26 eV, and at 2.42 eV all of them do, a spread of 0.16 eV. By axis, it is first reached at 2.26 eV along a, 2.37 eV along b and 2.42 eV along c.", "Up to 9 eV, the mean ε₂, smoothed by 0.1 eV, has peaks of 8.5 at 4.3 eV and 7.5 at 5.9 eV.", "The mean index rises by 0.2452 from 656 to 486 nm, for an Abbe number of 6.9, which doesn't count, since the crystal absorbs at or near those wavelengths.", "Sunlight (AM1.5G) offers 9.9 mA/cm² above the band gap of 2.24 eV, of which a film 500 nm thick on a mirror, with no reflection at its front, absorbs 8.6. With only the radiative loss of a perfect absorber with that gap, a film's efficiency would be 15.4%.", "In a magnet one shift for all transitions is crude, and those within an ion's own shell, which colour many such crystals, are missing. If p, d or f levels of Hg form a band edge, spin–orbit coupling mixes them, which can shrink the spread between polarisations. r²SCAN+rVV10 misplaces the f levels of Gd, so the transitions from or to them are unreliable.", "The order of its spins splits polarisations that the given structure makes alike, so the spread of the onsets is unsure, and the birefringence may owe something to that order."]}, "run_times": {"this_property": ["HSE06 single point with band energies (24 atoms, 12 k-points, bands at 5 k-points, spin-polarised): 94 s on 32 vCPUs (Intel Xeon).", "r²SCAN+rVV10 single point with independent-particle optics (24 atoms, 72 k-points, 363 bands, k·p interpolation between the k-points, spin-polarised): 9.0 min on 16 vCPUs (Intel Xeon).", "r²SCAN+rVV10 single point with independent-particle optics (24 atoms, 72 k-points, 1 k-point for the optics, 93 empty bands, spin-polarised): 2.8 min on 16 vCPUs (Intel Xeon).", "Together these used 4.0 vCPU-hours."]}}